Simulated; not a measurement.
{"formula": "FeP3O11", "space_group": "C2/c", "property": "magnetic ordering temperature, exchange couplings and magnons", "method": {"name": "r²SCAN+U (U = 2.5 eV on Fe) fit to collinear orders' energies, with a classical Monte Carlo", "program": "The DFT code and UppASD 6.0.2", "known_error": "On oxides and fluorides with a U it was mostly too low, and came within a quarter of the measured ordering temperature for 7 of 9 in our first test but only 1 of 11 in a second, where it gave 0.1 to 2 times the measured one, and it was far too high for a ferromagnetic iodide."}, "notes": ["The couplings are from the energies of collinear orders, with the relaxed crystal held. 16 runs were made, in cells of up to 60 atoms. The k-meshes have 12 to 24 points.", "The magnons are from linear spin-wave theory without anisotropy.", "The Curie–Weiss temperature is much rougher than an ordering temperature, and can have the wrong sign where couplings compete.", "A coupling's neighbours are the number of such pairs that an atom of its first site has, on average.", "With the same couplings, quantum spins S would have mean-field and Curie–Weiss temperatures (S + 1)/S times as large as these classical ones.", "With a U the couplings and magnons may still be too strong. Classical spins order too low, which can hide that in the temperature.", "The remaining notes are on the crystal's structure and ground state.", "In our tests on oxides, the gap in r²SCAN with a U missed measured ones by 0.5 eV on average, and was about as often too wide as too narrow.", "r²SCAN+U can choose the wrong magnetic order, or give one to a crystal that really has none."], "values": {"neel_temperature_K": 27, "mean_field_temperature_K": 37, "curie_weiss_temperature_K": -37, "model_keeps_the_order": true, "magnon_bandwidth_meV": 3.8, "fastest_magnon_speed_km_per_s": 2.5, "slowest_magnon_speed_km_per_s": 1.6, "mean_spins_with_what_they_induce_μB": {"Fe": 5.0}, "chief_couplings": [{"pair": "Fe–Fe", "distance_Å": 5.95, "neighbours": 4, "spins": "opposed", "J_meV": -1.58}, {"pair": "Fe–Fe", "distance_Å": 6.29, "neighbours": 2, "spins": "opposed", "J_meV": -1.65}, {"pair": "Fe–Fe", "distance_Å": 7.18, "neighbours": 2, "spins": "parallel", "J_meV": -0.04}]}, "structure": {"cell": {"a": 12.138, "b": 7.691, "c": 9.077, "beta": 108.86}, "sites": [["Fe", "4c", 0.25, 0.25, 0], ["P", "4e", 0, 0.6806, 0.25], ["P", "8f", 0.1651, 0.4097, 0.2941], ["O", "4e", 0, 0.1815, 0.25], ["O", "8f", 0.0775, 0.4506, 0.686], ["O", "8f", 0.0781, 0.2224, 0.8858], ["O", "8f", 0.083, 0.29, 0.3632], ["O", "8f", 0.2179, 0.3085, 0.1955], ["O", "8f", 0.241, 0.5023, 0.9379]], "relaxed_in": "r²SCAN+U (U = 2.5 eV on Fe)", "starting_structure": "a calculated one from the Alexandria database"}, "ground_state": {"method": "r²SCAN+U", "program": "dft", "energy_above_hull_meV_per_atom": 129, "magnetic_order": "antiferromagnetic"}, "notes_on_the_results": {"notes": ["They are fitted to E = −Σ J e·e over pairs of unit vectors, so a positive J favours parallel spins. There are 7 couplings, out to 9.1 Å, which take in those of longer bonds. Of the couplings, 4 are too small to tell from none, and taken as none. The fit misses the energies by 0.02 meV per spin, where those energies span 9.6 meV per spin.", "All of one atom's couplings add up to: Fe +9.53 meV. In such a sum each counts as positive where it favours this order. In the model, parallel spins lie 9.6 meV per spin above this order, with the structure held.", "In the model this order is stable against every small turn, so no spiral, canting or other order lies lower."]}, "run_times": {"this_property": ["r²SCAN+U single point, 16 runs (spin-polarised): from 8 s (30 atoms, 24 k-points) to 33 s (60 atoms, 18 k-points) on 16 vCPUs (AMD EPYC), summing to 5.3 min.", "UppASD, classical Heisenberg Monte Carlo temperature scan with the model's ground state and spin waves (2 spins and 8 couplings per cell, supercells of some thousands of spins): 15 s on 16 vCPUs (AMD EPYC).", "Together these used 89 vCPU-minutes."]}}